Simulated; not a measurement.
{"formula": "Ge3N4", "space_group": "Fd-3m", "property": "the gap in a hybrid made for molecules, with unscreened exchange at long range", "method": {"name": "a long-range corrected hybrid, starting from the crystal as relaxed in r²SCAN", "program": "dft", "settings": {"hybrid": "CAM-B3LYP"}, "run_in": "CAM-B3LYP", "as_run": ["The DFT code calculated the crystal as relaxed in r²SCAN, with no atom moved, in CAM-B3LYP, which has 19% exact exchange at short range and 65% at long range, with parameters fitted to molecules."], "in_general": "CAM-B3LYP (Yanai et al., 2004) and LC-ωPBE (Vydrov and Scuseria, 2006) lack a crystal's screening. Spin–orbit coupling and zero-point motion are left out. Allowing for those, in our tests CAM-B3LYP's gaps were 1 to 3 eV too wide in semiconductors and main-group oxides, and LC-ωPBE's 4 to 5, reaching 5 and 7 with partly filled d shells. CAM-B3LYP was within about 1 eV in alkali halides and alkaline-earth fluorides. The DFT code gives the levels and the moments. Our own scripts find the band edges, taking levels between the k-mesh's points from a like hybrid of shorter range."}, "notes": ["The DFT code calculated the crystal as relaxed in r²SCAN, with no atom moved, in CAM-B3LYP, which has 19% exact exchange at short range and 65% at long range, with parameters fitted to molecules."], "values": {"band_gap_by_CAM-B3LYP_in_eV": 6.41}, "structure": {"origin_choice": 2, "cell": {"a": 8.215}, "sites": [["Ge", "8a", 0.125, 0.125, 0.125], ["Ge", "16d", 0.5, 0.5, 0.5], ["N", "32e", 0.2581, 0.2581, 0.2581]], "relaxed_in": "r²SCAN", "starting_structure": "a calculated one from the Materials Project"}, "notes_on_the_results": {"notes": ["Band gap (CAM-B3LYP): 6.41 eV, indirect, from a point near k = (0.56, 0.56, 0) to Γ. The least direct gap is 6.49 eV, at Γ. r²SCAN's own gap is 2.68 eV, and its least direct gap is 2.71 eV. Here k is in the reciprocal axes of the conventional cell."]}, "run_times": {"this_calculation": ["CAM-B3LYP single point (14 atoms, 4×4×4 k-mesh): 12 s on 16 vCPUs (AMD EPYC).", "The DFT code, double-range-separated hybrid single point with band energies (14 atoms, 4×4×4 k-mesh, bands at 1 k-point): 16 s on 16 vCPUs (AMD EPYC).", "Together these used 7.5 vCPU-minutes."]}}